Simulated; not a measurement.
{"subject": "Diffusion of one Al adatom on Al(111) with Mn in a quarter of its top layer", "series": ["Adatoms on Al(111) with Mn in a quarter of its top layer, in which the adatom changes", "Al adatoms on Al(111), with a solute in a quarter of its top layer, in which the solute changes"], "substrate": "The cell has Al₆₀Mn₄ and one adatom, in 11.35 × 11.35 Å at 60°, and is 22.5 Å high. It was cut from the fcc crystal (a = 4.014 Å in PBEsol), with close-packed rows along x, and its lowest 32 atoms are held. The added element's arrangement is a chosen model, p(2×2), and wasn't compared with others, such as mixed, clustered or misfitted ones. In PBEsol the slab's moments of over 0.3 μB are all parallel. The clean slab was relaxed in each semilocal method, also from one random shake, which found nothing lower by over 0.02 eV. No other reconstruction was tried, whatever the real face does.", "method": {"PBEsol": "Plane-wave PAW in our DFT code, with a cutoff of 420 eV (the middle of a smooth one), 3 × 3 k-points centred on Γ, Gaussian smearing of 0.15 eV extrapolated to zero, and a dipole correction. Spin is collinear, with a free moment. Each site and saddle is converged to 0.03 eV/Å on DFT's own forces, and each saddle's DFT curvature along its path is negative or nearly zero, unless a doubt says otherwise. Forces had an SCF tolerance of 1e-6 eV an atom, which is looser than the default. Each energy had the default, and the program's search for lower electronic states. In a magnetic slab that search keeps the order of the slab's moments.", "r²SCAN+rVV10": "Converged in the same way at its own lattice constant (-0.6%), with a cutoff of 510 eV. PBEsol's points didn't give its barriers, so it had a search of its own, from those paths.", "RPBE": "Converged in the same way at its own lattice constant (+1.3%), with a cutoff of 420 eV. Its points began at PBEsol's, and it had no search of its own for other sites or paths.", "search": "The learned potential PET-OMat-S v1.0.0, corrected to this case's 27 PBEsol points, proposed the structures. From 9 unlike places it found 3 sites and traced 3 paths between sites, and 2 exchanges with one surface atom, of which DFT followed the lowest if it came within about 0.6 eV of the hops. Every energy here is DFT's, but which sites a saddle joins, and the stability of each point in other directions, rest on that corrected potential.", "left_out": "The energies have no zero-point or thermal part, and no spin–orbit coupling. The cell is neutral, and the surface has no defects but those named."}, "known_errors": ["No measurement on a strained, capped, alloyed or partly covered metal was compared. Against 87 measured barriers on flat faces, mostly of metals, r²SCAN+rVV10's median error is 26% (0.08 eV), more often too high than too low, which misses our mark of 20%. Between cases that share an adatom or a substrate and differ by over 0.1 eV, it has the right order in 169 of 186 pairs, with a mean error of 47% of the mean difference. The measurements have errors too, and those of different laboratories sometimes differ severalfold. On the 67 that all three have, the median errors are 25% in r²SCAN+rVV10, 26% in PBEsol and 19% in RPBE.", "Against 26 measured adsorption energies of metal atoms, nearly all on metals, r²SCAN+rVV10's median error is 26% (0.53 eV; always guessing the measured median gives 15%), and it binds too strongly in 21. That misses our mark of 10%.", "A harder search from other starts, begun on another potential, was made for 24 random cases of this sort. It changed none of 31 barriers by over 0.03 eV, and 2 more had a value in only one of the searches. Rearranged structures are only met by chance, and it met one over 0.1 eV below the usual search's lowest in 1 of those cases. In one its lowest site was 1.6 eV (20%) higher.", "In 15 random cases on flat metals, two more layers with a finer k-mesh and more vacuum changed barriers by a mean of 0.01 eV (2% of their mean size) and at most 0.03 eV, and adsorption energies by a mean of 0.04 eV (1% or less of their mean size) and at most 0.14 eV. In 1 case the larger cell gave no barrier. In one more the two cells' lowest sites were unlike structures, 2.8 eV apart.", "In 11 random cases on flat metals, a wider cell changed barriers by a mean of 0.01 eV (3% of their mean size) and at most 0.07 eV, and adsorption energies by a mean of 0.04 eV (1% of their mean size) and at most 0.11 eV. In one more the two cells' lowest sites were unlike structures, 1.1 eV apart."], "meanings": "An adsorption energy is from the clean slab and the free atom, and is negative where the atom binds. A barrier for hopping is the highest saddle on the lowest route that was found from the adatom's lowest site to a copy of it, less that site's energy. A structure counts as rearranged, and not as a site, if an atom of the slab has left its place, or if the adatom lies over 2 Å below where it would touch the slab from above (by covalent radii). In an exchange the adatom takes a surface atom's place, and that atom becomes the adatom. Its barrier also counts from the lowest site.", "doubts": ["Some of these results are doubtful; see the notes after them."], "energies_eV": {"barrier for hopping, in the easiest direction": {"PBEsol": 1.127, "r²SCAN+rVV10": 0.094, "RPBE": 0.523}, "barrier for exchange with a surface atom": {"PBEsol": 0.1, "r²SCAN+rVV10": 0.461, "RPBE": 0.408}, "adsorption energy": {"PBEsol": -3.789, "r²SCAN+rVV10": -2.68, "RPBE": -2.732}, "adsorption energy in the rearranged structure": {"PBEsol": -4.142}}, "agreement_between_methods": ["The barrier for hopping spans 1.033 eV among these 3 methods, or 178% of their mean size.", "The adsorption energy spans 1.109 eV among these 3 methods, or 36% of their mean size.", "Of the easiest hop and exchange, the easiest hop is lower in r²SCAN+rVV10, while exchange is lower in PBEsol and RPBE.", "They agree on the sign of each energy that more than one of them gives."], "second_code": "A repeat in VASP gives no value, as it seems to have ended in another electronic state, with a force of 0.86 eV/Å on a free atom.", "rates_per_second": {"about": "At 25, 100, 250 and 400 °C, for crossing one copy of that saddle from the site that its barrier counts from, by transition-state theory with no tunnelling or recrossing. Every method takes PBEsol's prefactors, which treat the adatom alone, on a held slab, as a quantum harmonic oscillator. The prefactors haven't been checked against measurements, and an error of 0.1 eV in a barrier changes a rate 49-fold at 25 °C and 5.6-fold at 400 °C.", "hopping, in the easiest direction": {"prefactor": "1.2e13, 1.2e13, 1.2e13, 1.1e13 (from vibrations of 6.2, 6.7 and 8.2 THz at the site, and 4.9 and 6.3 THz across the saddle)", "note": "The barrier is under 3 kT from 100 °C in r²SCAN+rVV10. The motion is then no longer by separate hops, and the rate is only a scale.", "PBEsol": "1.1e-6, 7.2e-3, 1.6e2, 4.2e4", "r²SCAN+rVV10": "3.2e11, 6.4e11, 1.4e12, 2.3e12", "RPBE": "1.8e4, 1.0e6, 1.1e8, 1.4e9", "fastest_over_slowest": "2.9e17, 8.9e13, 8.9e9, 5.4e7"}, "exchange with a surface atom": {"prefactor": "1.2e13, 1.2e13, 1.2e13, 1.1e13 (assumed to be that for hopping in the easiest direction, so these rates may be tenfold off or more)", "note": "The barrier is under 3 kT from 250 °C in PBEsol. The motion is then no longer by separate hops, and the rate is only a scale.", "PBEsol": "2.5e11, 5.3e11, 1.3e12, 2.0e12", "r²SCAN+rVV10": "2.0e5, 7.1e6, 4.2e8, 4.0e9", "RPBE": "1.6e6, 3.7e7, 1.4e9, 1.0e10", "fastest_over_slowest": "1.3e6, 7.5e4, 3.0e3, 5.0e2"}}, "routes_in_PBEsol": {"barrier for hopping, in the easiest direction": "Routes of this height span the whole plane. On the corrected potential one of them has 3 moves, of 2.7, 2.7 and 1.4 Å, and advances by (-5.7, 0.0) Å.", "barrier for exchange with a surface atom": "On the corrected potential the Al atom that is pushed out ends 4.3 Å from where the adatom was."}, "sites_and_saddles_in_PBEsol": {"lowest site": {"nearest_neighbours_A": "1 Mn at 2.40, 2 Al at 2.63", "height_over_the_clean_slab's_outermost_atom_A": 0.96, "most_displaced_atom_of_the_slab": "Mn, by 1.06 Å, with its neighbours 2 Al at 2.38, 1 Al at 2.40, 2 Al at 2.41, 3 Al at 2.69, 1 Al at 2.70 Å", "adatom's_Bader_charge_e": 0.32, "adatom's_Hirshfeld_moment_muB_along_the_top_layer's": 0.02, "change_in_the_work_function_eV": -0.01, "atoms_around_the_adatom_A": "Al 0.00 0.00 0.00; Mn 1.58 0.92 -1.55; Al -0.93 -2.34 -0.74; Al -2.50 0.38 -0.74; Al -0.49 2.54 -1.01; Al 1.96 -1.69 -1.01; Al -0.51 -0.29 -2.74; Al 3.84 0.51 -0.81; Al 2.35 3.08 -0.81; Al 2.18 -0.47 -3.38; Al 0.67 2.14 -3.38"}, "saddle of the hop": {"energy_over_the_lowest_site_eV": 1.127, "place": "a bridge", "nearest_neighbours_A": "1 Al at 2.61, 1 Al at 2.62, 1 Al at 2.96", "height_over_the_clean_slab's_outermost_atom_A": 2.03, "most_displaced_atom_of_the_slab": "Al, by 0.15 Å", "adatom's_Bader_charge_e": 0.11, "adatom's_Hirshfeld_moment_muB_along_the_top_layer's": 0.05, "change_in_the_work_function_eV": 0.05, "adatom's_rough_share_of_the_motion_along_the_path": 0.88, "atoms_around_the_adatom_A": "Al 0.00 0.00 0.00; Al 0.92 -1.28 -2.09; Al -0.65 1.44 -2.09; Al -1.96 -1.13 -1.92; Mn 2.21 1.28 -2.23; Mn -0.58 -3.68 -2.29; Mn -3.48 1.35 -2.29; Al 3.72 -1.20 -2.03; Al 0.82 3.82 -2.03; Al 0.83 0.48 -4.32"}, "saddle of the exchange": {"energy_over_the_lowest_site_eV": 0.1, "nearest_neighbours_A": "1 Mn at 2.44, 1 Al at 2.60, 1 Al at 2.67, 1 Al at 2.69, 1 Al at 2.71", "height_over_the_clean_slab's_outermost_atom_A": 0.96, "most_displaced_atom_of_the_slab": "Mn, by 1.13 Å, with its neighbours 1 Al at 2.35, 2 Al at 2.44, 1 Al at 2.51, 1 Al at 2.62, 1 Al at 2.68, 1 Al at 2.69, 1 Al at 2.72 Å", "adatom's_Bader_charge_e": 0.28, "adatom's_Hirshfeld_moment_muB_along_the_top_layer's": 0.02, "change_in_the_work_function_eV": 0.03, "adatom's_rough_share_of_the_motion_along_the_path": 0.01, "atoms_around_the_adatom_A": "Al 0.00 0.00 0.00; Mn 1.69 0.89 -1.52; Al -0.99 -2.33 -0.60; Al -2.48 0.63 -0.74; Al -0.18 2.51 -0.93; Al 2.00 -1.59 -0.90; Al -0.36 -0.32 -2.71; Al 2.61 3.01 -0.81; Al 3.96 0.47 -0.84; Al 0.84 2.18 -3.36; Al 2.33 -0.43 -3.38"}, "other site 1": {"energy_over_the_lowest_site_eV": 1.103, "place": "an fcc hollow (above no atom of the second layer)", "nearest_neighbours_A": "3 Al at 2.69", "height_over_the_clean_slab's_outermost_atom_A": 2.08, "most_displaced_atom_of_the_slab": "Al, by 0.06 Å", "adatom's_Bader_charge_e": 0.1, "adatom's_Hirshfeld_moment_muB_along_the_top_layer's": 0.04, "change_in_the_work_function_eV": 0.04, "atoms_around_the_adatom_A": "Al 0.00 0.00 0.00; Al 1.48 -0.86 -2.08; Al -0.01 1.71 -2.07; Al -1.49 -0.85 -2.07; Mn 2.87 1.66 -2.33; Mn -0.01 -3.32 -2.33; Mn -2.89 1.66 -2.33"}, "rearranged structure": {"energy_over_the_lowest_site_eV": -0.354, "nearest_neighbours_A": "1 Mn at 2.49, 2 Al at 2.67, 1 Al at 2.72, 1 Al at 2.76", "height_over_the_clean_slab's_outermost_atom_A": 0.13, "most_displaced_atom_of_the_slab": "Al, by 2.00 Å, with its neighbours 1 Mn at 2.44, 1 Al at 2.67, 1 Al at 2.71 Å", "adatom's_Bader_charge_e": 0.48, "adatom's_Hirshfeld_moment_muB_along_the_top_layer's": -0.01, "change_in_the_work_function_eV": -0.03, "atoms_around_the_adatom_A": "Al 0.00 0.00 0.00; Mn 2.20 -0.97 -0.65; Al -2.56 -0.59 0.48; Al 2.34 1.12 0.64; Al 0.59 -0.97 -2.47; Al 0.28 2.74 0.11; Al 0.63 -2.76 -0.01; Al -0.69 1.52 -2.39; Al -2.49 2.14 -0.19; Al -2.28 -0.91 -2.19; Al 2.19 1.35 -2.09; Al -2.20 -3.37 0.01"}}, "in_the_other_searches": {"r²SCAN+rVV10": {"lowest site": {"place": "0.4 Å from an hcp hollow (above an atom of the second layer)", "nearest_neighbours_A": "1 Mn at 2.52, 1 Al at 2.74, 1 Al at 2.76", "size_of_the_adatom's_moment_muB": 0.19}, "saddle of the easiest hop": {"place": "a bridge", "nearest_neighbours_A": "2 Al at 2.60, 1 Al at 3.07, 1 Mn at 3.09", "size_of_the_adatom's_moment_muB": 0.04}}}, "clean_surface": {"work_function_eV": {"PBEsol": 4.11, "r²SCAN+rVV10": 4.12, "RPBE": 3.97}, "top_layer's_d_band_centre_from_the_Fermi_level_eV": {"PBEsol": {"Mn": -0.47}}, "largest_Hirshfeld_moment_of_an_atom_muB": {"PBEsol": 2.9, "r²SCAN+rVV10": 3.68, "RPBE": 3.3}}, "free_atom": {"moment_muB": {"PBEsol": 1.0, "r²SCAN+rVV10": 1.0, "RPBE": 1.0}}, "notes_on_the_results": {"doubts": ["The search met a structure in which the atom has gone beneath the surface, or displaced or reacted with its atoms, and which is 0.35 eV lower in PBEsol. So any barriers are those of a metastable adatom, and the barrier to that structure, which wasn't calculated, may be lower.", "The separate search in r²SCAN+rVV10 gave a lower barrier for hopping in the easiest direction. Its saddle isn't quite PBEsol's, so the difference may be a missed path's, and not the functional's.", "At the lowest site one of the slab's atoms has moved by 1.1 Å, so the adatom is partly embedded or the surface has buckled under it."]}, "run_times": ["r²SCAN+rVV10 relaxation of a bulk metal in our DFT code (1 atoms): 7 s on 8 vCPUs (AMD EPYC).", "r²SCAN+rVV10 relaxation of a clean slab in our DFT code (64 atoms): 229 s on 16 vCPUs (AMD EPYC).", "PBEsol relaxation of a bulk metal in our DFT code (1 atoms): 5 s on 8 vCPUs (AMD EPYC).", "PBEsol relaxation of a clean slab in our DFT code, 2 runs (64 atoms): 38 to 228 s each on 16 vCPUs (Intel Xeon, Intel Xeon 6975P-C).", "search for sites and paths on the learned potential PET-OMat-S v1.0.0 (65 atoms): 207 s on 8 vCPUs (AMD EPYC).", "PBEsol single points that steer the search in our DFT code, 9 runs (65 atoms): 16 to 304 s each on 16 vCPUs (AMD EPYC, Intel Xeon, Intel Xeon 6975P-C, Intel Xeon Platinum 8175M, Intel Xeon Platinum 8488C).", "search for sites and paths on the learned potential PET-OMat-S v1.0.0, corrected to the DFT points so far, 7 runs (65 atoms): 155 to 551 s each on 8 vCPUs (AMD EPYC, Intel Xeon).", "PBEsol points that settle a minimum, and its search for lower states, in our DFT code, 3 runs (65 atoms): 115 to 163 s each on 16 vCPUs (AMD EPYC).", "PBEsol points that settle a saddle, and its search for lower states, in our DFT code, 2 runs (65 atoms): 191 to 199 s each on 16 vCPUs (AMD EPYC).", "PBEsol single point of a clean slab, with the search for lower states, in our DFT code (64 atoms): 420 s on 16 vCPUs (Intel Xeon).", "PBEsol states of a free atom in our DFT code (1 atoms): 65 s on 8 vCPUs (AMD EPYC).", "PBEsol single points for the adatom's vibrations in our DFT code, 2 runs (65 atoms): 93 to 340 s each on 16 vCPUs (AMD EPYC, Intel Xeon).", "r²SCAN+rVV10 single point of a clean slab, with the search for lower states, in our DFT code (64 atoms): 595 s on 16 vCPUs (Intel Xeon 6975P-C).", "r²SCAN+rVV10 states of a free atom in our DFT code (1 atoms): 249 s on 8 vCPUs (AMD EPYC).", "r²SCAN+rVV10 points that settle a minimum, and its search for lower states, in our DFT code, 3 runs (65 atoms): 666 to 1,732 s each on 16 vCPUs (AMD EPYC 9755, Intel Xeon).", "r²SCAN+rVV10 points that settle a saddle, and its search for lower states, in our DFT code, 6 runs (65 atoms): 130 to 595 s each on 16 vCPUs (AMD EPYC, Intel Xeon).", "r²SCAN+rVV10 single points that steer the search in our DFT code, 7 runs (65 atoms): 53 to 266 s each on 16 vCPUs (AMD EPYC, AMD EPYC 9755, Intel Xeon, Intel Xeon 6975P-C).", "RPBE relaxation of a bulk metal in our DFT code (1 atoms): 6 s on 8 vCPUs (AMD EPYC).", "RPBE relaxation of a clean slab in our DFT code, 2 runs (64 atoms): 43 to 339 s each on 16 vCPUs (AMD EPYC 9755, Intel Xeon).", "RPBE single point of a clean slab, with the search for lower states, in our DFT code (64 atoms): 352 s on 16 vCPUs (AMD EPYC).", "RPBE states of a free atom in our DFT code (1 atoms): 41 s on 8 vCPUs (AMD EPYC).", "RPBE points that settle a minimum, and its search for lower states, in our DFT code (65 atoms): 488 s on 16 vCPUs (Intel Xeon).", "RPBE points that settle a saddle, and its search for lower states, in our DFT code, 2 runs (65 atoms): 439 to 722 s each on 16 vCPUs (Intel Xeon, Intel Xeon Platinum 8488C)."]}